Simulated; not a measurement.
{"formula": "NaBaIrH6", "space_group": "F-43m", "property": "band gap", "method": {"name": "HSE06, without phonons or spin–orbit coupling, but for the values that name the coupling", "program": "dft", "known_error": "In our tests on nine compounds of Pd, Pt or Ir without moments, none an oxide, fluoride or chloride, HSE06 missed the measured gap by 0.3 eV on average, either way."}, "notes": ["If this gap lies between the filled and the empty d levels of Ir, excitations within that shell can absorb light far below it.", "The change that spin–orbit coupling makes to the gap is from HSE06 made self-consistent with it."], "structure": {"cell": {"a": 7.789}, "sites": [["Na", "4a", 0, 0, 0], ["Ba", "4b", 0.5, 0.5, 0.5], ["Ir", "4c", 0.25, 0.25, 0.25], ["H", "24g", 0.0351, 0.25, 0.25]], "relaxed_in": "r²SCAN", "starting_structure": "a calculated one from the Materials Project"}, "values": {"band_gap_eV": 4.55, "gap_type": "indirect", "valence_top_at": "Γ", "conduction_bottom_at": "X", "least_direct_gap_eV": 4.58, "least_direct_gap_at": "X", "band_gap_with_spin_orbit_eV": 4.18, "least_direct_gap_with_spin_orbit_eV": 4.27}, "ground_state": {"method": "r²SCAN", "program": "dft", "energy_above_hull_meV_per_atom": 0, "band_gap_eV": 3.57, "band_gap_with_spin_orbit_eV": 3.24, "magnetic_order": "none"}, "run_times": {"this_property": ["HSE06 single point with band energies, 2 runs (9 atoms): 8 s (3×3×3 k-mesh, bands at 2 k-points) and 10 s (4×4×4 k-mesh, bands at 1 k-point) on 16 vCPUs (AMD EPYC).", "HSE06+SOC single point with band energies (9 atoms, 3×3×3 k-mesh, bands at 2 k-points): 39 s on 16 vCPUs (AMD EPYC).", "Together these used 15 vCPU-minutes."]}}